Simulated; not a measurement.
{"series": "S in place of Si at the interfaces of WSi2 (C11b)", "what_changes": "the other material or the faces that meet", "about": "These values are gathered from the members' own records, and the series may have further members that aren't given here. A pair of members is compared in the methods that have both. The methods disagree on it if two put it in opposite orders, each by more than any stated margin, and it's otherwise too close to tell if one is within that margin. Signs are counted likewise. A percentage is null where the mean size is within the margin. Agreement between methods doesn't show that they're right.", "quantities": [{"quantity": "segregation energy, in eV: the guest's lowest form at the interface less its lowest in the bulk, so negative where it's bound", "methods_and_checks": ["r²SCAN relaxations, from a learned potential's search, with the other methods as single points on those structures, scaled to their own lattices. They're at 0 K, with one guest in a small periodic cell. A guest is kept to its named sort of site, in the bulk too, though it may prefer another. In our tests on 6 cases at interfaces, twice the area moved the lowest segregation energy by 0.04 eV on average (8% of the mean size, and at most 0.11 eV), and the change in the work of separation by 0.07 eV on average (8% of the mean size, and at most 0.18 eV). Harder searches on other potentials found a form over 0.05 eV lower, in the bulk or at the interface, in none of 20 random cases, and on the faces in 4 of 20. None of those tests had a compound wire or SiO2. The perfect crystal's energy, from which a segregation energy counts, is corrected to a cell of 432 sites, by a method's own change there, or else by that of r²SCAN (or RPBE, for RPBE+D4). In MoSi2 and WSi2 a defect's energy can converge slowly with the cell's size. So a weak binding's sign may differ at a lower coverage. Too few measurements could be compared to pass or fail our segregation energies at interfaces. Against the only one, a loosely measured enthalpy at Al's interface with Al₂O₃, r²SCAN bound the guest too weakly, by 57% of the measured size."], "members": [{"member": "coincidence interface of tetragonal WSi2(110) with N-terminated TiN(111)", "r²SCAN": -1.71, "PBEsol": -1.56, "RPBE": -1.62}, {"member": "coincidence interface of tetragonal WSi2(110) with Si-terminated 3C-SiC(111)", "r²SCAN": -2.7, "PBEsol": -2.34, "RPBE": -2.4}, {"member": "coincidence interface of tetragonal WSi2(110) with Ti-terminated TiN(111)", "r²SCAN": -1.59, "PBEsol": -1.53, "RPBE": -1.48}, {"member": "coincidence interface of tetragonal WSi2(110) with Ta-terminated WC-type TaN(0001)", "r²SCAN": -1.28, "PBEsol": -1.22, "RPBE": -1.2}], "agreement": {"margin": 0.05, "all methods": {"on_each_member's_sign": {"agree": 4, "disagree": 0}, "on_each_pair's_order": {"agree": 5, "disagree": 0, "too_close_to_tell": 1}}, "PBEsol against r²SCAN": {"on_each_member's_sign": {"agree": 4, "disagree": 0}, "on_each_pair's_order": {"agree": 5, "disagree": 0, "too_close_to_tell": 1}, "mean_difference": 0.158, "mean_absolute_difference_as_percent_of_the_mean_size": 8.7, "mean_absolute_difference_in_changes_between_members_as_percent_of_their_mean_size": 22.6}, "RPBE against r²SCAN": {"on_each_member's_sign": {"agree": 4, "disagree": 0}, "on_each_pair's_order": {"agree": 6, "disagree": 0}, "mean_difference": 0.145, "mean_absolute_difference_as_percent_of_the_mean_size": 8.0, "mean_absolute_difference_in_changes_between_members_as_percent_of_their_mean_size": 15.5}}}, {"quantity": "change in the ideal work of separation, in eV for each guest, when the interface is parted into two free faces, with the guest on the face of the wire", "methods_and_checks": ["r²SCAN relaxations, from a learned potential's search, with the other methods as single points on those structures, scaled to their own lattices. They're at 0 K, with one guest in a small periodic cell. A guest is kept to its named sort of site, in the bulk too, though it may prefer another. In our tests on 6 cases at interfaces, twice the area moved the lowest segregation energy by 0.04 eV on average (8% of the mean size, and at most 0.11 eV), and the change in the work of separation by 0.07 eV on average (8% of the mean size, and at most 0.18 eV). Harder searches on other potentials found a form over 0.05 eV lower, in the bulk or at the interface, in none of 20 random cases, and on the faces in 4 of 20. None of those tests had a compound wire or SiO2. This sort missed its lab check, of the sign of a guest's effect on adhesion. With the guest in the lowest form that counted on either face, r²SCAN (in some cases r²SCAN+rVV10) had the right sign in 12 of 13 cases where it lowers a measured adhesion, and in 6 of 11 where it raises one (3 of 11 before we found values on oxides' faces unsound, and stopped counting them). With the guest kept on the wire's face those were 9 of 13 and 9 of 11. Most of the measurements are loose, and a bare face can be far more reactive than a real one."], "members": [{"member": "coincidence interface of tetragonal WSi2(110) with N-terminated TiN(111)", "note": "So its faces are metastable, and the value of a guest that disturbs them is unsure by up to about 0.8 eV.", "r²SCAN": -2.64, "PBEsol": -2.44, "RPBE": -2.52}, {"member": "coincidence interface of tetragonal WSi2(110) with Si-terminated 3C-SiC(111)", "note": "In r²SCAN, PBEsol and RPBE, on the faces, the cell without the guest is magnetic, and the guest can change its moments. ", "r²SCAN": -0.42, "PBEsol": -0.14, "RPBE": -0.58}, {"member": "coincidence interface of tetragonal WSi2(110) with Ti-terminated TiN(111)", "note": "In r²SCAN, PBEsol and RPBE, on the faces, the cell without the guest is magnetic, and the guest can change its moments. The clean WSi2 parts more easily within itself, so this isn't where the joint would break, and its own atoms may also gain by staying on the other face.", "r²SCAN": -1.5, "PBEsol": -0.89, "RPBE": -1.48}, {"member": "coincidence interface of tetragonal WSi2(110) with Ta-terminated WC-type TaN(0001)", "note": "In r²SCAN, on the faces, the cell without the guest is magnetic, which may be an artefact. The clean WSi2 parts more easily within itself, so this isn't where the joint would break, and its own atoms may also gain by staying on the other face.", "r²SCAN": -1.86, "PBEsol": -1.27, "RPBE": -1.79}], "agreement": {"margin": 0.05, "all methods": {"on_each_member's_sign": {"agree": 4, "disagree": 0}, "on_each_pair's_order": {"agree": 6, "disagree": 0}}, "PBEsol against r²SCAN": {"on_each_member's_sign": {"agree": 4, "disagree": 0}, "on_each_pair's_order": {"agree": 6, "disagree": 0}, "mean_difference": 0.42, "mean_absolute_difference_as_percent_of_the_mean_size": 26.2, "mean_absolute_difference_in_changes_between_members_as_percent_of_their_mean_size": 21.9}, "RPBE against r²SCAN": {"on_each_member's_sign": {"agree": 4, "disagree": 0}, "on_each_pair's_order": {"agree": 6, "disagree": 0}, "mean_difference": 0.0125, "mean_absolute_difference_as_percent_of_the_mean_size": 5.8, "mean_absolute_difference_in_changes_between_members_as_percent_of_their_mean_size": 12.7}}}, {"quantity": "change in the ideal work of separation, in eV for each guest, when the interface is parted into two free faces, with the guest on the face of the other material", "methods_and_checks": ["r²SCAN relaxations, from a learned potential's search, with the other methods as single points on those structures, scaled to their own lattices. They're at 0 K, with one guest in a small periodic cell. A guest is kept to its named sort of site, in the bulk too, though it may prefer another. In our tests on 6 cases at interfaces, twice the area moved the lowest segregation energy by 0.04 eV on average (8% of the mean size, and at most 0.11 eV), and the change in the work of separation by 0.07 eV on average (8% of the mean size, and at most 0.18 eV). Harder searches on other potentials found a form over 0.05 eV lower, in the bulk or at the interface, in none of 20 random cases, and on the faces in 4 of 20. None of those tests had a compound wire or SiO2. This sort missed its lab check, of the sign of a guest's effect on adhesion. With the guest in the lowest form that counted on either face, r²SCAN (in some cases r²SCAN+rVV10) had the right sign in 12 of 13 cases where it lowers a measured adhesion, and in 6 of 11 where it raises one (3 of 11 before we found values on oxides' faces unsound, and stopped counting them). With the guest kept on the wire's face those were 9 of 13 and 9 of 11. Most of the measurements are loose, and a bare face can be far more reactive than a real one."], "members": [{"member": "coincidence interface of tetragonal WSi2(110) with Si-terminated 3C-SiC(111)", "note": "In r²SCAN, PBEsol and RPBE, on the faces, the cell without the guest is magnetic, and the guest can change its moments. ", "r²SCAN": -0.91, "PBEsol": -0.91, "RPBE": -1.29}, {"member": "coincidence interface of tetragonal WSi2(110) with Ti-terminated TiN(111)", "note": "In r²SCAN, PBEsol and RPBE, on the faces, the cell without the guest is magnetic, and the guest can change its moments. The clean WSi2 parts more easily within itself, so this isn't where the joint would break, and its own atoms may also gain by staying on the other face.", "r²SCAN": -3.04, "PBEsol": -2.3, "RPBE": -2.93}, {"member": "coincidence interface of tetragonal WSi2(110) with Ta-terminated WC-type TaN(0001)", "note": "In r²SCAN, on the faces, the cell without the guest is magnetic, which may be an artefact. The clean WSi2 parts more easily within itself, so this isn't where the joint would break, and its own atoms may also gain by staying on the other face.", "r²SCAN": -3.77, "PBEsol": -3.07, "RPBE": -3.64}], "agreement": {"margin": 0.05, "all methods": {"on_each_member's_sign": {"agree": 3, "disagree": 0}, "on_each_pair's_order": {"agree": 3, "disagree": 0}}, "PBEsol against r²SCAN": {"on_each_member's_sign": {"agree": 3, "disagree": 0}, "on_each_pair's_order": {"agree": 3, "disagree": 0}, "mean_difference": 0.48, "mean_absolute_difference_as_percent_of_the_mean_size": 18.7, "mean_absolute_difference_in_changes_between_members_as_percent_of_their_mean_size": 25.9}, "RPBE against r²SCAN": {"on_each_member's_sign": {"agree": 3, "disagree": 0}, "on_each_pair's_order": {"agree": 3, "disagree": 0}, "mean_difference": -0.0467, "mean_absolute_difference_as_percent_of_the_mean_size": 8.0, "mean_absolute_difference_in_changes_between_members_as_percent_of_their_mean_size": 17.8}}}]}